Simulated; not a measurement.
{"formula": "CuMn2O5", "space_group": "C2/c", "property": "magnetic ground state among collinear orders", "method": {"name": "r²SCAN+U (U = 3 eV on Cu and 1.7 eV on Mn)", "program": "dft", "known_error": "On oxides and halides with a U in our tests, it told rightly whether a magnet has a net moment or is an antiferromagnet in 158 of 184, missed measured ordered moments by 0.3 μB on average, and gave an order to 10 of 11 that really have none. Its competing phases and elements may have used one too. Put on one zero, their energies agreed within 0.13 meV per atom in nine of ten, but about one magnetic run in fifty ended in another state."}, "notes": ["The moments are spins alone, and a site's is that within a sphere whose radius is about 0.4 of its atom's shortest bond.", "A label such as O1 counts that element's sites, in the structure's order.", "In our tests on ten oxides and oxychlorides of divalent Cu, the gap in r²SCAN with a U missed measured ones by 0.4 eV on average, and was from 1.0 too narrow to 0.4 too wide.", "Where Cu is beyond divalent, the gap and the moments can be false: r²SCAN with a U gave both to LaCuO₃, whose films are paramagnetic metals (Wang et al., arXiv:2504.07369, 2025)."], "caution": "Some of these results are doubtful; see the notes after them.", "values": {"magnetic_order": "ferrimagnetic", "kind_of_order_is_decided_in_this_method": true, "net_moment_μB_per_formula_unit": 5.0, "magnetisation_T": 0.75, "site_moments_μB": {"Cu": -0.65, "Mn": 2.57, "O1": -0.11, "O2": -0.07, "O3": -0.07}, "list_of_orders": [{"order": "the ground state's order (spins opposed in none of the Mn–Mn pairs at 2.88 Å, none at 2.92 Å, all of the Cu–Mn pairs at 3.03 Å, all at 3.39 Å and none of the Mn–Mn pairs at 3.55 Å)", "energy_meV_per_magnetic_atom": -48}, {"order": "spins opposed in all of the Mn–Mn pairs at 2.88 Å, all at 2.92 Å, none of the Cu–Mn pairs at 3.03 Å, all at 3.39 Å and 2/3 of the Mn–Mn pairs at 3.55 Å", "energy_meV_per_magnetic_atom": -41}, {"order": "spins opposed in half of the Mn–Mn pairs at 2.88 Å, half at 2.92 Å, 3/4 of the Cu–Mn pairs at 3.03 Å, 3/4 at 3.39 Å and half of the Mn–Mn pairs at 3.55 Å", "energy_meV_per_magnetic_atom": -28}, {"order": "parallel spins", "energy_meV_per_magnetic_atom": 0}]}, "structure": {"cell": {"a": 10.372, "b": 4.804, "c": 6.82, "beta": 114.51}, "sites": [["Cu", "4a", 0, 0, 0], ["Mn", "8f", 0.1855, 0.4991, 0.3822], ["O", "4e", 0, 0.339, 0.25], ["O", "8f", 0.1345, 0.1621, 0.9398], ["O", "8f", 0.1979, 0.3176, 0.6338]], "relaxed_in": "r²SCAN+U (U = 3 eV on Cu and 1.7 eV on Mn)", "starting_structure": "a calculated one from the Open Quantum Materials Database"}, "ground_state": {"method": "r²SCAN+U", "program": "dft", "energy_above_hull_meV_per_atom": 82}, "notes_on_the_results": {"notes": ["By their coarse meshes of k-points, the list's energies can be several meV off.", "Spins are parallel out to 2.89 Å, and opposed in all of the Cu–Mn pairs at 3.02 Å and in all at 3.38 Å. The pairs that O bridges at over 140° are Cu–O–Mn at 3.38 Å (140°), all opposed.", "This is the lowest state found from 21 collinear starts. The list's distances and energies, per Cu or Mn atom, are from rougher runs with fewer k-points, on the structure relaxed from parallel spins. With the two compared states relaxed and with the full k-points, this state lies 52 meV per Cu or Mn atom below parallel spins. The list leaves out further states, from −27 up.", "The electrons with a U may settle in several states, and this is the lowest that a search found in this cell."]}}